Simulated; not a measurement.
{"formula": "PbAcO2Cl", "space_group": "I4mm", "property": "orbital make-up of the electronic states", "method": {"name": "r²SCAN+rVV10, with Löwdin's projections of the states", "program": "our DFT code", "known_error": "In our tests on 61 crystals, our DFT code and VASP agreed within 0.05 eV on a centre and 1 point on a share nine times in ten, but another choice of orbitals often changes a share by 10 to 60% of itself, and typically moves a centre by 0.1 eV, or by 0.3 for an early metal's d and 0.7 for a metal's p."}, "notes": ["Our DFT code projects the states on free atoms' orbitals, made orthogonal by Löwdin's method, and our own script averages over energy, so counts and shares are approximate.", "A shell's centre is the mean energy of the middle 80% of its filled states, over all its element's atoms, and its marks are the means around their 10% and 90% points. Its count includes its share of the bonds, so a formally empty shell has one too.", "What a shell has below the lowest energy that is counted, as in the 2s bands of N, O and F, is left out, so its count can be short.", "Energies are from the valence-band top, and states are counted down to −12 eV, or −17 for Pb 6s. A shell may have gaps between its marks, so its centre is a mean and needn't be a level. Weight in a distant band can pull a mark far out, and the centre too.", "The shares of the highest filled and the lowest empty state are means over any states that are degenerate with them. Those within 0.3 eV can differ, since a flatter band nearby can outweigh that state.", "The rest of the states lies in shells that aren't named, such as most elements' outer s, or in no orbital, as between the atoms. Most metals' empty p shells aren't projected on, so their neighbours' counts and shares take in part of that weight.", "The d shell of Ac is wide enough to take in part of the neighbours' states, so its weight in the filled states can be too high.", "The f shell of Ac is empty in the free atom, so its count is mixed in from other states, and its weight in the filled states depends much on the projection.", "These states are calculated without spin–orbit coupling, which would split Pb 6p.", "The remaining notes are on the crystal's structure and ground state.", "The gap in r²SCAN+rVV10 is typically 20 to 30% too narrow, by our tests.", "With spin–orbit coupling a gap in r²SCAN+rVV10 is usually too narrow, so it needn't be nearer the real one than the gap without."], "values": {"filled_shells": {"Pb 6s": {"electrons_per_atom": 1.7, "centre_eV": -5.31, "lower_mark_eV": -7.1, "upper_mark_eV": -0.4}, "Pb 6p": {"electrons_per_atom": 1.1, "centre_eV": -2.23, "lower_mark_eV": -3.4, "upper_mark_eV": -0.4}, "Ac 6d": {"electrons_per_atom": 1.2, "centre_eV": -2.49, "lower_mark_eV": -5.4, "upper_mark_eV": -0.8}, "Ac 5f": {"electrons_per_atom": 0.5, "centre_eV": -2.19, "lower_mark_eV": -6.0, "upper_mark_eV": -0.5}, "O 2p": {"electrons_per_atom": 4.8, "centre_eV": -1.57, "lower_mark_eV": -3.8, "upper_mark_eV": -0.5}, "Cl 3p": {"electrons_per_atom": 5.4, "centre_eV": -2.69, "lower_mark_eV": -3.4, "upper_mark_eV": -1.6}}, "shares_within_0.3_eV_of_the_valence_band_top_percent": {"O 2p": 59, "Pb 6s": 16, "Pb 6p": 10, "Cl 3p": 5, "Ac 5f": 4, "Ac 6d": 3, "the rest": 3}, "shares_within_0.3_eV_of_the_conduction_band_bottom_percent": {"Pb 6p": 57, "Ac 6d": 8, "Pb 6s": 5, "Cl 3p": 3, "O 2p": 2, "the rest": 25}, "shares_of_the_highest_filled_state_percent": {"O 2p": 60, "Pb 6s": 18, "Pb 6p": 10, "Cl 3p": 6, "Ac 5f": 4, "the rest": 3}, "shares_of_the_lowest_empty_state_percent": {"Pb 6p": 64, "Pb 6s": 2, "Ac 6d": 1, "the rest": 32}}, "structure": {"cell": {"a": 4.123, "c": 12.619}, "sites": [["Pb", "2a", 0, 0, 0], ["Ac", "2a", 0, 0, 0.3084], ["O", "4b", 0, 0.5, 0.4085], ["Cl", "2a", 0, 0, 0.6846]], "relaxed_in": "r²SCAN+rVV10", "starting_structure": "a calculated one from the Alexandria database"}, "ground_state": {"method": "r²SCAN+rVV10", "program": "our DFT code", "energy_above_hull_meV_per_atom": 53, "magnetic_order": "none"}, "run_times": {"this_property": ["Our DFT code, r²SCAN+rVV10 single point with density of states (5 atoms, 7×7×7 k-mesh, 14×14×14 k-mesh for the density of states): 20 s on 16 vCPUs (Intel Xeon)."]}}